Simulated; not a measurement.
{"film": "amorphous InGaZnO₄ (cooled at 3 K/ps)", "defect": "two H in an oxygen vacancy", "method": "Plane-wave PAW DFT in VASP 6.6.1, with the potentials In_d, Ga_d_GW, Zn, O and H, at 450 eV, in a periodic amorphous cell of about 72 metal atoms, made self-consistent at the one k-point (¼, ¼, ¼). Each run begins with a rough one in PBEsol, which in a charged cell gives a BRMIX warning, as it starts from neutral atoms. Every run is a single point at a structure that r²SCAN relaxed in our DFT code, in a cell that a learned potential had quenched. A defect's structure is a minimum from a search about one site. It needn't be the lowest there, nor its charge the stable one. The cell has one defect for about 100 O, and a uniform background cancels any charge. Its O are matched to the perfect film's by the least movement, which also names any vacant site, and a distance from the defect is from the nearest of that site and its H. r²SCAN and LAK are meta-GGAs, and HSE06 is a screened hybrid. A shift is a core electron's binding energy, as XPS sees it, less its element's mean in the perfect cell. An initial-state shift has no hole, and is that of the depth of r²SCAN's 1s level, for the metals too. A shift with the hole comes from the cost in total energy of taking an electron from one atom's O 1s, In 3d, Ga 2p or Zn 2p shell and out of the cell, while the valence electrons relax, without spin, and the atoms and the other core electrons are held. That cost less the 1s level's depth is set against its mean over eight O, or two atoms of that metal, drawn at random from the perfect cell, and the difference is added to the initial-state shift. A defect's cell is aligned with the perfect one on the levels of the half of the atoms that lie furthest from the defect. The atoms described are any hydroxyl's O, the nearest metal to any H on metal and, where electrons are trapped, the nearby metal or pair of metals whose spheres gain most s electrons in r²SCAN. Beside an H, those must also match the metals that hold the electrons in our DFT code. If that leaves no O or no metal, the most changed one is added, which is that within 4 Å whose 1s level the defect moves most, up or down. In, Ga and Zn count as bonded to O within 2.65, 2.35 and 2.5 Å, and to H within 2.45, 2.2 and 2.25, and H to O within 1.3.", "film's_making": "The film is modelled by 8 cubic, periodic and stoichiometric cells of 168 atoms, with no surface and no hydrogen of their own. A learned potential cooled each from a melt, at 3 K/ps from 1,900 to 700 K, at no pressure. r²SCAN relaxed the cells to zero pressure, though a cube keeps a shear stress of about 1 GPa, and aged them: it put a vacancy (neutral, and +2) or a proton at each O, or a hydride beside each metal atom, relaxed, undid that and relaxed again, and kept any form that was over 0.04 eV lower with no O–O or metal–metal bond. A wider search can still find lower ones. A sputtered or ALD film isn't made so, and its structure may differ.", "known_errors": "An initial-state shift can have the wrong sign beside a defect: in our first 450 or so defects, r²SCAN's hole added 0.4 to 1.0 eV at a hydroxyl, and took 0.3 to 1.0 eV from a metal with trapped electrons, 0.2 ± 0.1 from a hydride's metal and 0.1 ± 0.2 from an O beside a vacancy. Beside a charged defect that was alone, with no free carriers, the shifts would be roughly 0.2 eV higher for each positive charge and lower for each negative one, which can be 100% of them, and that isn't added. The few drawn atoms leave the zero of the shifts with a hole unsure by about 0.04 eV, or 8% of a shift of 0.5 eV. In five defects' cells, a cutoff of 600 eV or four k-points moved r²SCAN's shifts by at most 0.01 eV, or 2% of their mean size. Between gases, such shifts were within about 5% of those of PySCF with all electrons, though each metal had only two or three gases. No larger cell was tried, and no second code has repeated a film.", "lab_check": "Against hydroxyls' measured O 1s shifts in eight crystalline hydroxides and oxyhydroxides, r²SCAN's were 14% (0.16 eV) off on average, mostly too small, which passes our bar of 25%. LAK's and HSE06's were 12% off. In amorphous InGaZnO₄, ZnGa₂O₄ and ZnAl₂O₄, seven separations of O 1s from a metal's line, less the same in that metal's own oxide, were 92% (0.23 eV) off in r²SCAN, which misses that bar, though the sources themselves scatter by 0.1 to 0.3 eV. The shifts of metal–metal bonds in GaSe and InSe had the right sign and were 33% too small, but are too few for a test. No shift at a vacancy or a hydride was checked.", "series": "XPS shifts: pairs of H in oxygen vacancies in amorphous InGaZnO₄ (cooled at 3 K/ps)", "cell": {"name": "cell 5, site 91", "atoms_with_no_defect": "In24 Ga24 Zn24 O96", "side_Å": 12.88, "film's_density_g/cm³": 5.88}, "charge": "0", "hydrogen_is": "two H on metals", "metals_about_the_vacant_site_in_the_perfect_film": "InGaZn", "atoms_within_4_Å_of_the_defect_or_described_below,_by_their_numbers_in_this_cell,_xyz_in_Å": "the vacant site: -1.06 0.43 -0.74; H 167: 0.00 0.00 0.00; H 168: -1.30 0.53 -1.90; Zn 49: -0.36 1.23 1.03; In 12: -1.28 2.25 -1.74; Zn 57: -0.29 -1.30 1.14; O 147: -0.56 -1.62 -2.95; O 145: -1.40 2.70 0.33; Ga 37: -1.38 -0.68 -4.27; O 123: -1.00 0.12 2.50; O 82: 0.67 -2.49 -0.80; Ga 42: 1.13 -1.24 -2.20; O 72: 1.66 -1.47 1.68; O 144: -2.73 0.55 -4.33; Zn 59: -3.97 0.65 -2.85; O 141: -3.50 2.33 -1.75; O 84: 2.75 -0.15 -0.78; O 159: -2.09 -2.17 -0.03; O 139: 1.45 2.00 1.50; O 166: -3.43 0.36 0.95; O 105: 1.51 0.46 -2.92; Ga 33: -3.60 -1.12 -0.09; O 104: -1.00 3.10 -3.61; In 23: 2.88 0.26 1.30; O 125: -4.22 -0.92 -1.81; Ga 43: 2.55 1.51 -1.69; O 138: 1.18 2.88 -1.60; Zn 53: -4.13 1.93 0.08; O 100: -0.12 0.25 -5.29; Ga 29: -0.38 2.06 -5.04; O 153: -0.82 -2.90 2.22; In 11: -1.18 -3.29 -1.78; In 21: 2.10 -3.26 0.67", "atoms": [{"line": "O 1s of atom 123", "is": "the most changed O within 4 Å", "neighbours_(and_how_many_O_each_metal_has)": "Zn at 1.95 Å (3 O), Zn at 1.95 Å (4 O), Zn at 2.09 Å (5 O), In at 2.10 Å (5 O)", "from_the_defect_Å": 2.7, "in_the_perfect_film": "Zn at 1.93 Å (4 O), Zn at 2.00 Å (4 O), Zn at 2.06 Å (5 O), In at 2.15 Å (5 O)", "moved_from_there_Å": 0.31, "initial-state_shift_in_r²SCAN_eV": -0.42, "of_which_the_change_from_the_perfect_film_eV": -0.65, "shift_with_the_hole_eV": {"r²SCAN": -0.58, "LAK": -0.62, "HSE06": -0.63}}, {"line": "Zn 2p of atom 49", "is": "the nearest metal to an H on metal", "neighbours": "O at 1.93, 1.95 and 2.03 Å; H at 1.65 Å; nearest metal Zn at 2.54 Å", "from_the_defect_Å": 1.65, "in_the_perfect_film": "O at 1.92, 1.93, 2.02 and 2.06 Å; nearest metal Zn at 2.85 Å", "moved_from_there_Å": 0.19, "initial-state_shift_in_r²SCAN_eV": 0.39, "of_which_the_change_from_the_perfect_film_eV": 0.11, "shift_with_the_hole_eV": {"r²SCAN": 0.07, "LAK": 0.05, "HSE06": 0.07}}, {"line": "In 3d of atom 12", "is": "the nearest metal to an H on metal", "neighbours": "O at 2.08, 2.12, 2.22 and 2.55 Å; H at 1.73 Å; nearest metal Zn at 3.09 Å", "from_the_defect_Å": 1.73, "in_the_perfect_film": "O at 2.05, 2.12, 2.18, 2.18 and 2.35 Å; nearest metal Zn at 2.90 Å", "moved_from_there_Å": 0.18, "initial-state_shift_in_r²SCAN_eV": 0.14, "of_which_the_change_from_the_perfect_film_eV": -0.29, "shift_with_the_hole_eV": {"r²SCAN": 0.0, "LAK": -0.01, "HSE06": 0.01}}], "other_atoms_within_4_Å": {"columns": "the atom (and its neighbours), its distance from the defect in Å, its initial-state shift in r²SCAN, and the change in that from the perfect film, in eV", "rows": ["Zn 57 (5 O and 1 H, was 5 O) 1.75 -0.01 -0.19", "O 147 (InGa2) 2.50 0.13 -0.13", "O 145 (InGaZn, was InGaZn2) 2.53 0.23 -0.07", "Ga 37 (4 O) 2.66 -0.16 -0.13", "O 82 (In2GaZn) 2.70 -0.23 -0.16", "Ga 42 (4 O) 2.76 0.27 0.00", "O 72 (In3Zn) 2.78 -0.10 0.20", "O 144 (GaZn2) 2.82 -0.25 -0.26", "Zn 59 (4 O) 2.84 -0.03 -0.18", "O 141 (InZn3) 2.85 0.04 0.24", "O 84 (InGa2) 2.86 0.41 0.15", "O 159 (InGa2Zn) 2.89 0.31 0.02", "O 139 (In2GaZn, was InGaZn) 2.89 0.46 0.42", "O 166 (InGaZn, was In2GaZn) 2.91 -0.22 -0.61", "O 105 (Ga2Zn) 2.99 -0.46 -0.07", "Ga 33 (4 O) 3.05 -0.31 -0.51", "O 104 (InGaZn2, was InGaZn) 3.11 0.11 -0.16", "In 23 (5 O) 3.17 -0.08 -0.03", "O 125 (GaZn2, was InGaZn2) 3.26 -0.17 -0.50", "Ga 43 (5 O) 3.41 0.20 0.12", "O 138 (In2GaZn) 3.43 0.26 -0.12", "Zn 53 (4 O, was 5 O) 3.50 -0.48 -0.39", "O 100 (InGa2) 3.60 0.17 -0.21", "Ga 29 (4 O) 3.61 0.38 -0.14", "O 153 (Ga2Zn) 3.74 -0.10 0.04", "In 11 (6 O) 3.82 0.00 -0.09", "In 21 (5 O, was 6 O) 3.93 0.23 0.69"]}, "initial-state_shifts_in_r²SCAN_of_the_cell's_95_O": {"mean_change_from_the_perfect_film_of_the_17_within_4_Å_eV": -0.11, "greatest_eV": {"here": 0.69, "at_the_same_sites_in_the_perfect_film": 0.79}, "number_over_+0.8_eV": {"here": 0, "at_the_same_sites_in_the_perfect_film": 0}}, "mean_seconds_for_one_hole_on_16_vCPUs,_with_the_last_two_starting_from_r²SCAN's_orbitals": {"the start in PBEsol": 256, "r²SCAN": 498, "LAK": 513, "HSE06": 3003}, "run_times": ["r²SCAN ground state, with core levels and field gradients, in VASP, 2 runs (168 to 169 atoms): 602 to 863 s each on 16 vCPUs (AMD EPYC).", "single points with a core hole in r²SCAN, then LAK, then HSE06, in VASP, 3 runs (169 atoms): 3,625 to 4,915 s each on 16 vCPUs (AMD EPYC, Intel Xeon).", "LAK ground state, with core levels and field gradients, in VASP (169 atoms): 1,328 s on 16 vCPUs (AMD EPYC).", "HSE06 ground state, with core levels and field gradients, in VASP (169 atoms): 2,773 s on 16 vCPUs (Intel Xeon)."]}